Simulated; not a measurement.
{"formula": "CsGa2P5O16", "space_group": "Pc", "property": "spin–orbit splittings at the band edges", "method": {"name": "r²SCAN with spin–orbit coupling", "program": "dft", "known_error": "In our tests on 11 semiconductors with no atom heavier than tellurium, r²SCAN's split-off energies were typically 5% under the measured ones (in Carrier and Wei, arXiv:cond-mat/0403409), while its gaps are usually too narrow, and its spin splittings have had only one test against measurement (Sakano et al., arXiv:1205.3005)."}, "notes": ["The bands, and so the gap, were made self-consistent with spin–orbit coupling, with no atom moved.", "The remaining notes are on the crystal's structure and ground state.", "The gap in r²SCAN is typically 20 to 30% too narrow, by our tests."], "values": {"r²SCAN_gap_without_the_coupling_eV": 5.53, "r²SCAN_gap_with_the_coupling_eV": 5.53, "valence_top_at": "Γ", "conduction_bottom_at": "Γ", "valence_spin_splitting_meV": 0, "valence_spin_splitting_coefficient_α_eV_Å": "under 0.05", "conduction_spin_splitting_meV": 0, "conduction_spin_splitting_coefficient_α_eV_Å": "under 0.05"}, "structure": {"cell": {"a": 7.474, "b": 9.256, "c": 10.237, "beta": 112.39}, "sites": [["Cs", "2a", 0.0004, 0.1969, 0.0023], ["Ga", "2a", 0.0671, 0.3693, 0.6092], ["Ga", "2a", 0.6244, 0.1385, 0.2156], ["P", "2a", 0.3825, 0.1397, 0.6189], ["P", "2a", 0.4289, 0.2966, 0.875], ["P", "2a", 0.4807, 0.4551, 0.2356], ["P", "2a", 0.7175, 0.1271, 0.5475], ["P", "2a", 0.8783, 0.4152, 0.2754], ["O", "2a", 0.1825, 0.1997, 0.5532], ["O", "2a", 0.2121, 0.2985, 0.8097], ["O", "2a", 0.3086, 0.4813, 0.6211], ["O", "2a", 0.39, 0.0207, 0.1457], ["O", "2a", 0.4788, 0.2967, 0.2643], ["O", "2a", 0.4997, 0.1813, 0.5261], ["O", "2a", 0.5051, 0.2175, 0.7663], ["O", "2a", 0.5127, 0.4567, 0.8789], ["O", "2a", 0.5252, 0.2309, 0.0158], ["O", "2a", 0.6677, 0.4937, 0.2055], ["O", "2a", 0.7014, 0.0652, 0.4065], ["O", "2a", 0.7675, 0.0117, 0.6615], ["O", "2a", 0.8429, 0.2591, 0.5956], ["O", "2a", 0.848, 0.2539, 0.256], ["O", "2a", 0.9558, 0.461, 0.4285], ["O", "2a", 0.9913, 0.4677, 0.1909]], "relaxed_in": "r²SCAN", "starting_structure": "a measured one from the Crystallography Open Database"}, "ground_state": {"method": "r²SCAN", "program": "dft", "energy_above_hull_meV_per_atom": 0, "magnetic_order": "none"}, "notes_on_the_results": {"notes": ["Without the coupling, neither edge is a threefold level that lies clear of the other bands, so no split-off energy is given.", "Spins at the valence edge: the band's two branches lie within 1 meV of each other. Near Γ they have no splitting that is linear in k, or one with a coefficient under 0.05 eV Å.", "Spins at the conduction edge: the band's two branches lie within 1 meV of each other. Near Γ they have no splitting that is linear in k, or one with a coefficient under 0.05 eV Å."]}, "run_times": {"this_property": ["r²SCAN+SOC single point with band energies (48 atoms, 20 k-points, with a search for the band edges over many further k-points): 5.9 min on 16 vCPUs (Intel Xeon)."]}}